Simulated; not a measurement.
{"formula": "Ti2VZn", "space_group": "P4/mmm", "property": "magnetic ground state among collinear orders", "method": {"name": "r²SCAN", "program": "dft", "known_error": "On metals of V to Ni other than oxides and halides in our tests, it told rightly whether a magnet has a net moment or is an antiferromagnet in 82 of 96, made strong magnets' net moments 14% too large on average, and gave moments to 13 of 22 that have no magnetic order. Its competing phases and elements may have used any of our builds. Put on one zero, their energies agreed within 0.13 meV per atom in nine of ten, but about one magnetic run in fifty ended in another state."}, "notes": ["The moments are spins alone, and a site's is that within a sphere whose radius is about 0.4 of its atom's shortest bond.", "Plain r²SCAN's moments in the antiferromagnetic metals that we tested were about right where the measured ones are large, but 1 to 2 μB too high where those are about 2 μB or less. Plain r²SCAN also gives moments, small or large, to many metals that have no magnetic order."], "caution": "Some of these results are doubtful; see the notes after them.", "structure": {"cell": {"a": 3.159, "c": 6.291}, "sites": [["Ti", "2g", 0, 0, 0.2505], ["V", "1c", 0.5, 0.5, 0], ["Zn", "1d", 0.5, 0.5, 0.5]], "relaxed_in": "r²SCAN", "starting_structure": "a calculated one from the Alexandria database"}, "values": {"magnetic_order": "antiferromagnetic", "kind_of_order_is_decided_in_this_method": true, "net_moment_μB_per_formula_unit": 0.0, "site_moments_μB": {"V": [1.97, -1.97], "Zn": [0.03, -0.03]}, "list_of_orders": [{"order": "spins opposed in all of the V–V pairs at 3.18 Å and half at 6.19 Å", "energy_meV_per_magnetic_atom": -28}, {"order": "spins opposed in all of the V–V pairs at 3.18 Å and all at 6.19 Å", "energy_meV_per_magnetic_atom": -28}, {"order": "the ground state's order (spins opposed in all of the V–V pairs at 3.18 Å and none at 6.19 Å)", "energy_meV_per_magnetic_atom": -27}, {"order": "spins opposed in 3/4 of the V–V pairs at 3.18 Å and all at 6.19 Å", "energy_meV_per_magnetic_atom": -19.0}, {"order": "parallel spins", "energy_meV_per_magnetic_atom": 0}]}, "ground_state": {"method": "r²SCAN", "program": "dft", "energy_above_hull_meV_per_atom": 0}, "notes_on_the_results": {"notes": ["By their coarse meshes of k-points, the list's energies can be several meV off.", "Spins are opposed in all of the V–V pairs at 3.16 Å and in none at 4.47 Å. The spins form alternating (110) layers, 2.2 Å apart.", "This is the lowest state found from ten collinear starts. The list's distances and energies, per V, are from rougher runs with fewer k-points, on the structure relaxed from parallel spins. With the two compared states relaxed and with the full k-points, this state lies 65 meV per V below parallel spins. The order that is lowest in the list has no final run to set against this one, so the pattern of the opposed spins is in doubt. The list leaves out further states, from −17.1 up.", "This order ends lower than in the list, after a relaxation that strains the crystal by up to 1.7% and shifts atoms by up to 0.05 Å."]}}